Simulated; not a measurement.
{"formula": "CaZnBi2", "space_group": "P4/nmm", "property": "Bader charges", "method": {"name": "r²SCAN+rVV10, with Bader's analysis of the density", "program": "our DFT code", "known_error": "In our tests on over 100 crystals, our DFT code's and VASP's mean charges of an element differed by 0.01 e in the median, and by about 0.3 e at most, in perchlorates, where our DFT code's match a calculation with all the electrons."}, "notes": ["Sites are numbered by element in the order of the structure's list, and are given only where an element's atoms differ by 0.05 e or more.", "A Bader charge is not an oxidation state: in a salt it's usually smaller, and in an alloy it also counts how the atoms share the space.", "Our own script averages the atoms' charges, and gives any maximum of the density on a bond between two like atoms of a non-metal or metalloid to those atoms.", "Electrons between the atoms, as in an electride, count as an atom's unless the density has a maximum there.", "The values leave out spin–orbit coupling."], "values": {"mean_charges_e": {"Ca": 1.39, "Zn": 0.13, "Bi": -0.76}, "charges_of_unlike_sites_e": {"Bi1": -0.59, "Bi2": -0.93}, "mean_basin_volumes_Å3": {"Ca": 15.3, "Zn": 18.6, "Bi": 37.2}}, "structure": {"origin_choice": 2, "cell": {"a": 4.476, "c": 10.808}, "sites": [["Ca", "2c", 0.25, 0.25, 0.2612], ["Zn", "2a", 0.75, 0.25, 0], ["Bi", "2b", 0.75, 0.25, 0.5], ["Bi", "2c", 0.25, 0.25, 0.835]], "relaxed_in": "r²SCAN+rVV10", "starting_structure": "a calculated one from the Alexandria database"}, "ground_state": {"method": "r²SCAN+rVV10", "program": "our DFT code", "energy_above_hull_meV_per_atom": 39, "magnetic_order": "none"}, "notes_on_the_results": {"notes": ["The remaining notes are on the crystal's structure and ground state.", "Spin–orbit coupling takes the ground state's density of states at the Fermi level from 0.17 to 0.21 per eV per atom."]}, "run_times": {"this_property": ["Our DFT code, r²SCAN+rVV10 single point with Bader charges (8 atoms, 384 k-points): 19 s on 4 vCPUs (AMD EPYC)."]}}